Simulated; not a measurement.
{"series": "Ions by the loss of NEt2 from P(NEt2)X2, in the gas", "what_changes": "the ligand X", "about": "These values are gathered from the members' own records, and the series may have further members that aren't given here. A pair of members is compared in the methods that have both. The methods disagree on it if two put it in opposite orders, each by more than any stated margin, and it's otherwise too close to tell if one is within that margin. Signs are counted likewise. A percentage is null where the mean size is within the margin. Agreement between methods doesn't show that they're right.", "quantities": [{"quantity": "the threshold at 0 K of dissociative attachment, with the electron on what is lost, in eV", "methods_and_checks": ["A threshold is the least energy that an electron has to bring for the parts at rest, with no barrier or resonance calculated, and a negative one means that the step gives out energy. Single points in PySCF, in a triple-zeta basis with diffuse functions (quadruple zeta for CCSD(T)), on ωB97X-D3(BJ) structures, with a shared spin–orbit shift and, unless the value is vertical, zero-point energy. A member may never have been made. Each ion has the lowest form that any start reached. Other isomers weren't searched for, and may lie lower. Thresholds of attachment aren't checked against measurements."], "members": [{"member": "e⁻ + PH2(NEt2) → PH2 + NEt2⁻ (X = H)", "ωB97M-V": 2.11, "PBE0-D3(BJ)": 2.03, "r²SCAN-D4": 1.81, "B2GP-PLYP-D3(BJ)": 2.04, "CCSD(T)": 2.02}, {"member": "e⁻ + PMe2(NEt2) → PMe2 + NEt2⁻ (X = Me)", "ωB97M-V": 2.29, "PBE0-D3(BJ)": 2.18, "r²SCAN-D4": 1.96, "B2GP-PLYP-D3(BJ)": 2.22, "CCSD(T)": 2.24}, {"member": "e⁻ + PCl2(NEt2) → PCl2 + NEt2⁻ (X = Cl)", "ωB97M-V": 2.46, "PBE0-D3(BJ)": 2.36, "r²SCAN-D4": 2.16, "B2GP-PLYP-D3(BJ)": 2.42, "CCSD(T)": 2.42}], "agreement": {"margin": 0.05, "all methods": {"on_each_member's_sign": {"agree": 3, "disagree": 0}, "on_each_pair's_order": {"agree": 3, "disagree": 0}}, "PBE0-D3(BJ) against ωB97M-V": {"on_each_member's_sign": {"agree": 3, "disagree": 0}, "on_each_pair's_order": {"agree": 3, "disagree": 0}, "mean_difference": -0.0967, "mean_absolute_difference_as_percent_of_the_mean_size": 4.2, "mean_absolute_difference_in_changes_between_members_as_percent_of_their_mean_size": 8.6}, "r²SCAN-D4 against ωB97M-V": {"on_each_member's_sign": {"agree": 3, "disagree": 0}, "on_each_pair's_order": {"agree": 3, "disagree": 0}, "mean_difference": -0.31, "mean_absolute_difference_as_percent_of_the_mean_size": 13.6, "mean_absolute_difference_in_changes_between_members_as_percent_of_their_mean_size": 8.6}, "B2GP-PLYP-D3(BJ) against ωB97M-V": {"on_each_member's_sign": {"agree": 3, "disagree": 0}, "on_each_pair's_order": {"agree": 3, "disagree": 0}, "mean_difference": -0.06, "mean_absolute_difference_as_percent_of_the_mean_size": 2.6, "mean_absolute_difference_in_changes_between_members_as_percent_of_their_mean_size": 8.6}, "CCSD(T) against ωB97M-V": {"on_each_member's_sign": {"agree": 3, "disagree": 0}, "on_each_pair's_order": {"agree": 3, "disagree": 0}, "mean_difference": -0.06, "mean_absolute_difference_as_percent_of_the_mean_size": 2.6, "mean_absolute_difference_in_changes_between_members_as_percent_of_their_mean_size": 14.3}}}, {"quantity": "the threshold at 0 K of dissociative ionisation, in eV", "methods_and_checks": ["A threshold is the least energy that an electron has to bring for the parts at rest, with no barrier or resonance calculated, and a negative one means that the step gives out energy. Single points in PySCF, in a triple-zeta basis with diffuse functions (quadruple zeta for CCSD(T)), on ωB97X-D3(BJ) structures, with a shared spin–orbit shift and, unless the value is vertical, zero-point energy. A member may never have been made. Each ion has the lowest form that any start reached. Other isomers weren't searched for, and may lie lower. The check that follows covers only the members that are marked as within it. On 16 measured thresholds of dissociative ionisation (of halomethanes, three hydrides and three carbonyls), ωB97M-V is off by a mean of 0.25 eV (2.1%), which passes the limit of 3% that was set beforehand, as do its trends."], "members": [{"member": "e⁻ + PH2(NEt2) → PH2⁺ + NEt2 + 2 e⁻ (X = H)", "ωB97M-V": 12.45, "PBE0-D3(BJ)": 12.6, "r²SCAN-D4": 12.57, "B2GP-PLYP-D3(BJ)": 12.5, "CCSD(T)": 12.54}, {"member": "e⁻ + PMe2(NEt2) → PMe2⁺ + NEt2 + 2 e⁻ (X = Me)", "ωB97M-V": 10.72, "PBE0-D3(BJ)": 10.73, "r²SCAN-D4": 10.6, "B2GP-PLYP-D3(BJ)": 10.81, "CCSD(T)": 10.92}, {"member": "e⁻ + PCl2(NEt2) → PCl2⁺ + NEt2 + 2 e⁻ (X = Cl)", "ωB97M-V": 11.61, "PBE0-D3(BJ)": 11.63, "r²SCAN-D4": 11.45, "B2GP-PLYP-D3(BJ)": 11.69, "CCSD(T)": 11.74}], "agreement": {"margin": 0.05, "all methods": {"on_each_member's_sign": {"agree": 3, "disagree": 0}, "on_each_pair's_order": {"agree": 3, "disagree": 0}}, "PBE0-D3(BJ) against ωB97M-V": {"on_each_member's_sign": {"agree": 3, "disagree": 0}, "on_each_pair's_order": {"agree": 3, "disagree": 0}, "mean_difference": 0.06, "mean_absolute_difference_as_percent_of_the_mean_size": 0.5, "mean_absolute_difference_in_changes_between_members_as_percent_of_their_mean_size": 8.1}, "r²SCAN-D4 against ωB97M-V": {"on_each_member's_sign": {"agree": 3, "disagree": 0}, "on_each_pair's_order": {"agree": 3, "disagree": 0}, "mean_difference": -0.0533, "mean_absolute_difference_as_percent_of_the_mean_size": 1.2, "mean_absolute_difference_in_changes_between_members_as_percent_of_their_mean_size": 16.2}, "B2GP-PLYP-D3(BJ) against ωB97M-V": {"on_each_member's_sign": {"agree": 3, "disagree": 0}, "on_each_pair's_order": {"agree": 3, "disagree": 0}, "mean_difference": 0.0733, "mean_absolute_difference_as_percent_of_the_mean_size": 0.6, "mean_absolute_difference_in_changes_between_members_as_percent_of_their_mean_size": 2.3}, "CCSD(T) against ωB97M-V": {"on_each_member's_sign": {"agree": 3, "disagree": 0}, "on_each_pair's_order": {"agree": 3, "disagree": 0}, "mean_difference": 0.14, "mean_absolute_difference_as_percent_of_the_mean_size": 1.2, "mean_absolute_difference_in_changes_between_members_as_percent_of_their_mean_size": 6.4}}}, {"quantity": "the threshold at 0 K of dissociative attachment, with the electron on what remains, in eV", "methods_and_checks": ["A threshold is the least energy that an electron has to bring for the parts at rest, with no barrier or resonance calculated, and a negative one means that the step gives out energy. Single points in PySCF, in a triple-zeta basis with diffuse functions (quadruple zeta for CCSD(T)), on ωB97X-D3(BJ) structures, with a shared spin–orbit shift and, unless the value is vertical, zero-point energy. A member may never have been made. Each ion has the lowest form that any start reached. Other isomers weren't searched for, and may lie lower. Thresholds of attachment aren't checked against measurements."], "members": [{"member": "e⁻ + PH2(NEt2) → PH2⁻ + NEt2 (X = H)", "ωB97M-V": 1.54, "PBE0-D3(BJ)": 1.47, "r²SCAN-D4": 1.29, "B2GP-PLYP-D3(BJ)": 1.6, "CCSD(T)": 1.54}, {"member": "e⁻ + PMe2(NEt2) → PMe2⁻ + NEt2 (X = Me)", "ωB97M-V": 2.35, "PBE0-D3(BJ)": 2.29, "r²SCAN-D4": 2.11, "B2GP-PLYP-D3(BJ)": 2.38, "CCSD(T)": 2.34}, {"member": "e⁻ + PCl2(NEt2) → PCl2⁻ + NEt2 (X = Cl)", "ωB97M-V": 1.49, "PBE0-D3(BJ)": 1.46, "r²SCAN-D4": 1.34, "B2GP-PLYP-D3(BJ)": 1.56, "CCSD(T)": 1.52}], "agreement": {"margin": 0.05, "all methods": {"on_each_member's_sign": {"agree": 3, "disagree": 0}, "on_each_pair's_order": {"agree": 2, "disagree": 0, "too_close_to_tell": 1}}, "PBE0-D3(BJ) against ωB97M-V": {"on_each_member's_sign": {"agree": 3, "disagree": 0}, "on_each_pair's_order": {"agree": 2, "disagree": 0, "too_close_to_tell": 1}, "mean_difference": -0.0533, "mean_absolute_difference_as_percent_of_the_mean_size": 3.0, "mean_absolute_difference_in_changes_between_members_as_percent_of_their_mean_size": 4.7}, "r²SCAN-D4 against ωB97M-V": {"on_each_member's_sign": {"agree": 3, "disagree": 0}, "on_each_pair's_order": {"agree": 2, "disagree": 0, "too_close_to_tell": 1}, "mean_difference": -0.213, "mean_absolute_difference_as_percent_of_the_mean_size": 11.9, "mean_absolute_difference_in_changes_between_members_as_percent_of_their_mean_size": 11.6}, "B2GP-PLYP-D3(BJ) against ωB97M-V": {"on_each_member's_sign": {"agree": 3, "disagree": 0}, "on_each_pair's_order": {"agree": 2, "disagree": 0, "too_close_to_tell": 1}, "mean_difference": 0.0533, "mean_absolute_difference_as_percent_of_the_mean_size": 3.0, "mean_absolute_difference_in_changes_between_members_as_percent_of_their_mean_size": 4.7}, "CCSD(T) against ωB97M-V": {"on_each_member's_sign": {"agree": 3, "disagree": 0}, "on_each_pair's_order": {"agree": 2, "disagree": 0, "too_close_to_tell": 1}, "mean_difference": 0.00667, "mean_absolute_difference_as_percent_of_the_mean_size": 0.7, "mean_absolute_difference_in_changes_between_members_as_percent_of_their_mean_size": 4.7}}}]}